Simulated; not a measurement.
{"guest": "As", "face": "Al₃Ta(110)", "about": "As in place of Al, from the face inwards. That bears on whether it gathers at the face of a growing film of Al3Ta, or is buried in it. The face was cut from the crystal with a = 3.85, c = 8.55 Å, with Al outermost.", "method": "Plane-wave PAW DFT in VASP 6.6.1, with its usual datasets at 450 eV. rev-vdW-DF2 made the structures, from the proposals of the learned potential PET-MAD. RPBE, BEEF-vdW and r²SCAN+rVV10 are single points on those, with all lengths scaled to each one's own lattice. The face is an ideal one, in a small cell with no other defect, and energies are electronic unless they say otherwise. The slab is Al42Ta12, 10.8 Å thick with its lowest 18 atoms held, in a cell of 0.70 nm² by 24.4 Å. Its k-mesh is 3×3 for structures and 4×4 shifted for energies, which are extrapolated from a Gaussian smearing of 0.2 eV, and have a dipole correction. The slab's runs have no spin, and each state was tested for a magnet from one start in rev-vdW-DF2. Against rev-vdW-DF2's, lengths are +0.9% in RPBE, +0.2% in BEEF-vdW, -0.5% in r²SCAN+rVV10. The guest is counted from AsH3 less 3/2 H2, in the gas, and the atom that it replaces from solid Al, which needn't be in equilibrium with this compound.", "search": "One Al atom was replaced in each of 4 of its planes, which belong to 2 unlike sublattices. Energies are compared within each. At each site, PET-MAD relaxed 32 starts up to 1.5 Å off the site, and DFT the lowest one or two that stayed within 2.4 Å of it and left the other atoms on theirs. Any structure in which whole planes of the film had slid was set aside, even if lower, since these values are for the unfaulted film. The guest may be lower between the atoms, on top of the face, or where a neighbour has filled the site, none of which is sought here, and nor is any barrier.", "known_errors": ["Our check against measurements, mostly quoted ones, had only lone atoms in pure metals, with no halogen and only two on a lattice site. It added the interstitials' zero-point energies. For the deepest H's energy against the enthalpy of solution in the bulk, in 14 cases (H), rev-vdW-DF2 was off by a mean 0.11 eV (24% of their mean size), and by 21% in the changes between them, which met our mark. The first figure is 42% in RPBE, 52% in BEEF-vdW and 23% in r²SCAN+rVV10. For the face's state against the deepest, beside the enthalpy of segregation, in 15 cases (C, S, Si and H), rev-vdW-DF2 was off by a mean 0.29 eV (23% of their mean size), and by 56% in the changes between them, which missed our mark. The first figure is 25% in RPBE, 25% in BEEF-vdW and 30% in r²SCAN+rVV10. Those on a lattice site were off by 0.70 eV (50%) and 0.75 eV (79%), against measurements that we had marked beforehand as weak.", "In random samples, the differences between a case's states and tops moved by a mean 0.01 eV (1% of their mean size) and at most 0.10 eV, in 174 cases, with two more k-points each way in rev-vdW-DF2. Lone atoms' formation energies then moved by a mean 0.01 eV (1% of their mean size) and at most 0.14 eV, in 171 cases. The Bader charges' grid wasn't tested.", "Our DFT code, a second code with its own datasets, differed on the energies between states and tops by a mean 0.02 eV (1% of their mean size) and at most 0.14 eV, in 122 cases, and in r²SCAN+rVV10 by a mean 0.02 eV (1% of their mean size) and at most 0.15 eV, in 122 cases. It didn't repeat the formation energies.", "On lattice sites, a larger slab moved those differences in rev-vdW-DF2 by a mean 0.11 eV (13% of their mean size) and at most 0.53 eV, in 18 cases, and the formation energies by a mean 0.09 eV (5% of their mean size) and at most 0.59 eV, in 20 cases.", "Between the atoms, a larger slab moved those differences in rev-vdW-DF2 by a mean 0.08 eV (4% of their mean size) and at most 0.37 eV, in 9 cases, and the formation energies by a mean 0.05 eV (4% of their mean size) and at most 0.20 eV, in 9 cases.", "With three times the starts, on the same potential, 1 of 119 states and 1 of 15 tops were new or over 0.05 eV lower."], "sites": [{"site_under_the_outermost_atoms_Å": 0.0, "sublattice": "A", "the_guest_lies": "in the site", "formation_energy_eV": {"rev-vdW-DF2": -1.14, "RPBE": -0.69, "BEEF-vdW": -1.02, "r²SCAN+rVV10": -1.01, "range": "0.45 eV, 47% of their mean size", "signs": "agree"}, "energy_over_that_at_5.3_Å_eV": {"rev-vdW-DF2": -1.19, "RPBE": -1.31, "BEEF-vdW": -1.34, "r²SCAN+rVV10": -1.38, "range": "0.19 eV, 15% of their mean size", "signs": "agree"}, "in_rev-vdW-DF2": {"move_off_the_site_Å": 0.11, "height_over_the_clean_face's_outermost_atoms_Å": 0.11, "nearest_neighbours_Å": {"Al": [2.72, 2.74, 2.74, 2.82, 2.82], "Ta": [2.9, 2.9]}, "bader_charge_e": -1.29, "largest_move_of_a_film_atom_Å": 0.04, "it_and_its_neighbours_Å": "As 0.00 0.00 0.11; Al 0.00 0.00 -2.60; Al -0.01 -2.74 -0.03; Al 0.01 2.74 -0.03; Al -2.17 -1.36 -1.07; Al 2.17 1.36 -1.07; Ta 2.13 -1.38 -1.29; Ta -2.13 1.38 -1.29"}}, {"site_under_the_outermost_atoms_Å": 1.1, "sublattice": "B", "the_guest_lies": "in the site", "formation_energy_eV": {"rev-vdW-DF2": -0.34, "RPBE": 0.22, "BEEF-vdW": -0.11, "r²SCAN+rVV10": -0.09, "range": "0.56 eV, 295% of their mean size", "signs": "differ"}, "energy_over_that_at_4.0_Å_eV": {"rev-vdW-DF2": -0.41, "RPBE": -0.41, "BEEF-vdW": -0.45, "r²SCAN+rVV10": -0.45, "range": "0.04 eV, 9% of their mean size", "signs": "agree"}, "in_rev-vdW-DF2": {"move_off_the_site_Å": 0.12, "height_over_the_clean_face's_outermost_atoms_Å": -0.93, "nearest_neighbours_Å": {"Ta": [2.66, 2.66, 2.97], "Al": [2.77, 2.77, 2.77, 2.77, 3.09, 3.09, 3.09, 3.1]}, "bader_charge_e": -1.25, "largest_move_of_a_film_atom_Å": 0.08, "it_and_its_neighbours_Å": "As 0.00 0.00 -0.93; Ta 0.00 2.64 -1.27; Ta 0.00 -2.64 -1.27; Al -2.21 1.37 0.02; Al -2.21 -1.37 0.02; Al 2.21 1.37 0.02; Al 2.21 -1.37 0.02; Ta 0.00 0.00 -3.90; Al -2.18 1.37 -2.65; Al -2.18 -1.37 -2.65; Al 2.18 1.37 -2.65; Al 2.18 -1.37 -2.65"}}, {"site_under_the_outermost_atoms_Å": 4.0, "sublattice": "B", "the_guest_lies": "in the site", "formation_energy_eV": {"rev-vdW-DF2": 0.08, "RPBE": 0.63, "BEEF-vdW": 0.33, "r²SCAN+rVV10": 0.36, "range": "0.55 eV, 157% of their mean size", "signs": "agree"}, "in_rev-vdW-DF2": {"move_off_the_site_Å": 0.01, "height_over_the_clean_face's_outermost_atoms_Å": -3.97, "nearest_neighbours_Å": {"Ta": [2.59, 2.63, 2.66, 2.66], "Al": [2.91, 2.91, 2.91, 2.91, 2.93, 2.93, 2.93, 2.93]}, "bader_charge_e": -1.12, "largest_move_of_a_film_atom_Å": 0.13, "it_and_its_neighbours_Å": "As 0.00 0.00 -3.97; Ta 0.00 0.00 -1.39; Ta 0.00 0.00 -6.60; Ta 0.00 2.66 -3.98; Ta 0.00 -2.66 -3.98; Al 2.20 -1.36 -2.63; Al 2.20 1.36 -2.63; Al -2.20 1.36 -2.63; Al -2.20 -1.36 -2.63; Al 2.19 1.37 -5.35; Al 2.19 -1.37 -5.35; Al -2.19 1.37 -5.35; Al -2.19 -1.37 -5.35"}}, {"site_under_the_outermost_atoms_Å": 5.3, "sublattice": "A", "the_guest_lies": "in the site", "formation_energy_eV": {"rev-vdW-DF2": 0.04, "RPBE": 0.62, "BEEF-vdW": 0.32, "r²SCAN+rVV10": 0.36, "range": "0.58 eV, 173% of their mean size", "signs": "agree"}, "in_rev-vdW-DF2": {"move_off_the_site_Å": 0.02, "height_over_the_clean_face's_outermost_atoms_Å": -5.32, "nearest_neighbours_Å": {"Al": [2.74, 2.75, 2.75, 2.75, 2.97, 2.97, 2.97, 2.97], "Ta": [2.82, 2.82, 2.82, 2.82]}, "bader_charge_e": -1.27, "largest_move_of_a_film_atom_Å": 0.1, "it_and_its_neighbours_Å": "As 0.00 0.00 -5.32; Al 0.00 0.00 -2.58; Al 0.00 0.00 -8.07; Al 0.00 2.75 -5.33; Al 0.00 -2.75 -5.33; Ta 2.11 1.33 -6.64; Ta -2.11 -1.33 -6.64; Ta 2.11 -1.33 -3.99; Ta -2.11 1.33 -3.99; Al -2.22 -1.39 -3.93; Al 2.22 1.39 -3.93; Al -2.22 1.39 -6.72; Al 2.22 -1.39 -6.72"}}], "run_times": ["rev-vdW-DF2 single points on a crystal at several volumes in VASP, 2 runs (1 to 4 atoms): 364 to 444 s each on 16 vCPUs (AMD EPYC).", "RPBE single points on a crystal at several volumes in VASP, 2 runs (1 to 4 atoms): 19 to 73 s each on 16 vCPUs (AMD EPYC).", "BEEF-vdW single points on a crystal at several volumes in VASP, 2 runs (1 to 4 atoms): 347 to 571 s each on 16 vCPUs (AMD EPYC).", "r²SCAN+rVV10 single points on a crystal at several volumes in VASP, 2 runs (1 to 4 atoms): 100 to 232 s each on 16 vCPUs (AMD EPYC).", "a search with the learned potential PET-MAD, 5 runs (54 atoms): 43 to 56 s each on 16 vCPUs (AMD EPYC).", "rev-vdW-DF2 relaxation of a slab in VASP, with the learned potential PET-MAD choosing the steps, 7 runs (54 atoms): 311 to 501 s each on 16 vCPUs (AMD EPYC, Intel Xeon).", "rev-vdW-DF2 single point on a slab in VASP, with Bader's charges by critic2, 5 runs (54 atoms): 281 to 369 s each on 16 vCPUs (AMD EPYC, Intel Xeon).", "RPBE, BEEF-vdW and r²SCAN+rVV10 single points on a slab in VASP, 5 runs (54 atoms): 1,254 to 1,873 s each on 16 vCPUs (AMD EPYC, Intel Xeon).", "rev-vdW-DF2 test for spin in VASP, 5 runs (54 atoms): 704 to 3,336 s each on 16 vCPUs (AMD EPYC, Intel Xeon).", "rev-vdW-DF2 relaxation of a molecule, and its single points in four functionals, in VASP, 2 runs (2 to 4 atoms): 132 to 254 s each on 16 vCPUs (AMD EPYC)."]}